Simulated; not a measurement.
{"formula": "Ba4Ag3", "space_group": "R-3m", "property": "electric field gradients and quadrupole couplings", "method": {"name": "r²SCAN", "program": "dft", "known_error": "In our tests on 74 crystals, 83 quadrupole couplings of various elements lay typically 10% from the measured ones, and within 25% four times in five, though small ones can be far off."}, "notes": ["The gradients are for atoms at rest. Vzz is the tensor's principal value of largest size. A coupling is the size of eQVzz/h, for the isotope's tabulated quadrupole moment Q (Stone, IAEA, INDC(NDS)-0833, 2021). A site's number counts its element's sites in the structure's order."], "caution": "Some of these results are doubtful; see the notes after them.", "structure": {"cell": {"a": 5.749, "c": 28.447}, "sites": [["Ba", "6c", 0, 0, 0.1231], ["Ba", "6c", 0, 0, 0.373], ["Ag", "3a", 0, 0, 0], ["Ag", "6c", 0, 0, 0.2485]], "relaxed_in": "r²SCAN", "starting_structure": "a calculated one from the Alexandria database"}, "values": {"sites": {"Ba1": {"Vzz_1e21_V_per_m2": -2.65, "asymmetry": 0.0, "Vzz_axis": "along c (towards a neighbouring Ag)", "isotope": "137Ba", "quadrupole_coupling_size_MHz": 15.1, "highest_NQR_line_MHz": 7.56}, "Ba2": {"Vzz_1e21_V_per_m2": 3.05, "asymmetry": 0.0, "Vzz_axis": "along c (towards a neighbouring Ag)", "isotope": "137Ba", "quadrupole_coupling_size_MHz": 17.4, "highest_NQR_line_MHz": 8.72}, "Ag1": {"Vzz_1e21_V_per_m2": 0.54, "asymmetry": 0.0}, "Ag2": {"Vzz_1e21_V_per_m2": -1.95, "asymmetry": 0.0}}}, "ground_state": {"method": "r²SCAN", "program": "dft", "energy_above_hull_meV_per_atom": 40, "magnetic_order": "none"}, "notes_on_the_results": {"notes": ["At Ag1 and Ag2, a coarser mesh of k-points may change the gradient by up to a quarter, or by 0.04 × 10²¹ V/m² where it is small."]}, "run_times": {"this_property": ["r²SCAN single point with electric field gradients, 2 runs (7 atoms): 10 s (864 k-points) and 13 s (1,372 k-points) on 16 vCPUs (AMD EPYC)."]}}